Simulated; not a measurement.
{"formula": "Sr4As2N", "space_group": "I4/mmm", "property": "magnetocrystalline anisotropy and orbital moments", "method": {"name": "r²SCAN with spin–orbit coupling, in the projected form, by second variation, summed by tetrahedra", "program": "dft", "known_error": "On 20 ferromagnetic metals in our tests, given their measured structures and orders, it had the measured easy direction for 16 and the anisotropy constant within a factor of two for 10, but another order can reverse its sign. r²SCAN has no unique form for spins that can tilt. On 60 random magnets with small cells, in the DFT code but with smearing, older PAW data and coarser k-meshes, the spin–orbit part in its multicollinear form, which we trust less, differed from the projected form's by a median of 21%, and had the other sign for 6. In the projected form, second variation came within 10% of self-consistent runs for 56 of the 58 of those that had both."}, "notes": ["The anisotropy is for 0 K, and includes the dipolar energy. We haven't tested the orbital moments against measurements.", "The remaining notes are on the crystal's structure and ground state.", "r²SCAN+rVV10 can give a metal moments that are too large, or that the real one lacks, and can choose the wrong order."], "caution": "The crystal's structure or ground state is in some doubt; see the notes after the results.", "values": {"anisotropy_constant_MJ_per_m3": 0.11, "anisotropy_energy_meV_per_magnetic_atom": 0.13, "easy_axis": "c", "direction_is_clear_of_the_k_point_error": false, "orbital_moments_μB": {"spins along c": {"N": -0.017}, "spins along a": {"N": -0.004}}}, "structure": {"cell": {"a": 4.9, "c": 16.203}, "sites": [["Sr", "4c", 0, 0.5, 0], ["Sr", "4e", 0, 0, 0.171], ["As", "4e", 0, 0, 0.3639], ["N", "2a", 0, 0, 0]], "relaxed_in": "r²SCAN+rVV10", "starting_structure": "a calculated one from the Alexandria database"}, "ground_state": {"method": "r²SCAN+rVV10", "program": "dft", "energy_above_hull_meV_per_atom": 75, "magnetic_order": "ferromagnetic", "kind_of_order_is_decided_in_this_method": false}, "notes_on_the_results": {"notes": ["Spin–orbit coupling is added to the collinear state by second variation. In r²SCAN the spin moments within atomic spheres are N 0.47 μB.", "The easy axis comes out as c. Spins at right angles to it, along a, cost 0.127 meV per magnetic atom more, so K = 0.105 MJ/m³, to within about 0.068 from the k-points and how they are summed. K is too near its error, so which direction is easier isn't settled.", "In meV per magnetic atom, the energy along a less that along c is made of +0.139 from spin–orbit coupling in second variation with smearing, −0.011 from removing the smearing and −0.001 from the dipolar fields between the atoms (without a sample's shape). Half the change in each element's spin–orbit energy is Sr +0.158, As +0.024, N −0.002. That splits what two elements cause together equally between them, and would add up to the first part if second order were exact.", "Orbital moments are means over a site's atoms, projected on orthogonalised (Löwdin) atomic orbitals, in second variation, and positive where parallel to the atom's spin.", "The dipolar part is summed over the spin density of the run without spin–orbit coupling. It leaves out each atom's field on itself, taking an atom to be all the points that lie nearest to it.", "In its projected form, r²SCAN sees the spin density only along the direction that is being tested, so a tilt of the spins away from that direction has no exchange field.", "The finest k-mesh has 1,944 points. The directions' energies are summed on it by tetrahedra, which have no smearing but converge more slowly with the k-mesh. The density, the spin and orbital moments and the elements' shares have a Gaussian smearing of 0.1 eV. The PAW data and the cutoff, of 561 eV, are the defaults of the DFT code.", "The remaining notes are on the crystal's structure and ground state.", "The magnetic order is undecided, since the lowest states are too close to rank with confidence."]}, "run_times": {"this_property": ["r²SCAN single point (7 atoms, 243 k-points, spin-polarised): 18 s on 4 vCPUs (Intel Xeon).", "NumPy and SciPy, dipolar sum over the spin density: 5 s on 4 vCPUs (Intel Xeon).", "r²SCAN single point with force-theorem magnetic anisotropy, continued from the converged state (7 atoms, 243 k-points, 1,944-point k-mesh for the non-self-consistent bands, spin-polarised): 1.9 min on 4 vCPUs (Intel Xeon).", "Together these used 9.3 vCPU-minutes."]}}